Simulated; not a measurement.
{"formula": "Sr2RhCuAl4", "space_group": "Amm2", "property": "orbital make-up of the electronic states", "method": {"name": "r²SCAN, with Löwdin's projections of the states", "program": "our DFT code", "known_error": "In our tests on 61 crystals, our DFT code and VASP agreed within 0.05 eV on a centre and 1 point on a share nine times in ten, but another choice of orbitals often changes a share by 10 to 60% of itself, and typically moves a centre by 0.1 eV, or by 0.3 for an early metal's d and 0.7 for a metal's p."}, "notes": ["Our DFT code projects the states on free atoms' orbitals, made orthogonal by Löwdin's method, and our own script averages over energy, so counts and shares are approximate.", "A shell's centre is the mean energy of the middle 80% of its filled states, over all its element's atoms, and its marks are the means around their 10% and 90% points. Its count includes its share of the bonds, so a formally empty shell has one too.", "Energies are from the Fermi level, and states are counted down to −12 eV, or −17 for Al 3p. A shell may have gaps between its marks, so its centre is a mean and needn't be a level. Weight in a distant band can pull a mark far out, and the centre too.", "Densities of states are of both spins, and are converged to about 5%, except beside narrow peaks and in dips. Those at the Fermi level are averaged over about 0.1 eV, so beside a steep edge they take in its tail.", "The rest of the states lies in shells that aren't named, such as most elements' outer s, or in no orbital, as between the atoms. Most metals' empty p shells aren't projected on, so their neighbours' counts and shares take in part of that weight.", "The empty d shell of Sr is projected on for the shares, and not for the counts.", "The d shell of Sr is wide enough to take in part of the neighbours' states, so its weight at the Fermi level can be too high."], "values": {"filled_shells": {"Rh 4d": {"electrons_per_atom": 8.7, "centre_eV": -2.69, "lower_mark_eV": -4.3, "upper_mark_eV": -1.2}, "Cu 3d": {"electrons_per_atom": 9.7, "centre_eV": -3.67, "lower_mark_eV": -4.4, "upper_mark_eV": -2.9}, "Al 3p": {"electrons_per_atom": 2.5, "centre_eV": -2.63, "lower_mark_eV": -6.2, "upper_mark_eV": -0.5}}, "states_at_the_fermi_level_per_eV_per_atom": 0.42, "mean_states_per_eV_per_atom_in_ranges_from_the_fermi_level": {"−1.5 to 0 eV": 0.53, "−0.3 to 0 eV": 0.43, "0 to 0.3 eV": 0.43, "0 to 1.5 eV": 0.36}, "shares_at_the_fermi_level_percent": {"Al 3p": 47, "Sr 4d": 27, "Rh 4d": 11, "Cu 3d": 2, "the rest": 13}, "states_at_the_fermi_level_per_eV_per_atom_of_its_element": {"Sr 4d": 0.46, "Rh 4d": 0.37, "Cu 3d": 0.066, "Al 3p": 0.4}}, "structure": {"cell": {"a": 7.293, "b": 4.172, "c": 11.452}, "sites": [["Sr", "2a", 0, 0, 0], ["Sr", "2b", 0.5, 0, 0.0909], ["Rh", "2a", 0, 0, 0.2664], ["Cu", "2b", 0.5, 0, 0.8194], ["Al", "4c", 0.188, 0, 0.7291], ["Al", "4c", 0.3134, 0, 0.3639]], "relaxed_in": "r²SCAN", "starting_structure": "a calculated one from the Open Quantum Materials Database"}, "ground_state": {"method": "r²SCAN", "program": "our DFT code", "energy_above_hull_meV_per_atom": 7, "magnetic_order": "none"}, "notes_on_the_results": {"notes": ["Within 1.5 eV of the Fermi level the density of states, per eV and atom and averaged over about 0.1 eV, is highest (0.75) at −0.90 eV. Within 1.5 eV of the Fermi level it is lowest (0.27) at +1.20 eV."]}, "run_times": {"this_property": ["Our DFT code, r²SCAN single point with density of states, 2 runs (8 atoms, 405 k-points, 2,601-point k-mesh for the density of states): 34 to 37 s each on 16 vCPUs (AMD EPYC).", "Of these, the runs added for the analysis of the shells (methods run: r²SCAN) used 9.1 vCPU-minutes.", "Of these, the runs added for the analysis of the Fermi level (methods run: r²SCAN) used 9.9 vCPU-minutes.", "A calculation may also rest on runs that weren't added for it."]}}